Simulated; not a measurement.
{"formula": "Cs2VTeSe2", "space_group": "C2/m", "property": "orbital make-up of the electronic states", "method": {"name": "r²SCAN+rVV10, with Löwdin's projections of the states", "program": "our DFT code", "known_error": "In our tests on 61 crystals, our DFT code and VASP agreed within 0.05 eV on a centre and 1 point on a share nine times in ten, but another choice of orbitals often changes a share by 10 to 60% of itself, and typically moves a centre by 0.1 eV, or by 0.3 for an early metal's d and 0.7 for a metal's p."}, "notes": ["Our DFT code projects the states on free atoms' orbitals, made orthogonal by Löwdin's method, and our own script averages over energy, so counts and shares are approximate.", "A shell's centre is the mean energy of the middle 80% of its filled states, over all its element's atoms, and its marks are the means around their 10% and 90% points. Its count includes its share of the bonds, so a formally empty shell has one too.", "Energies are from the valence-band top, and states are counted down to −17 eV. A shell may have gaps between its marks, so its centre is a mean and needn't be a level. Weight in a distant band can pull a mark far out, and the centre too.", "The shares of the highest filled and the lowest empty state are means over any states that are degenerate with them. Those within 0.3 eV can differ, since a flatter band nearby can outweigh that state.", "The rest of the states lies in shells that aren't named, such as most elements' outer s, or in no orbital, as between the atoms. Most metals' empty p shells aren't projected on, so their neighbours' counts and shares take in part of that weight.", "The empty d shell of Cs isn't projected on, so the other atoms' shares take in part of that weight.", "These states are calculated without spin–orbit coupling, which would split Cs 5p, Se 4p and Te 5p.", "The remaining notes are on the crystal's structure and ground state.", "Without a U, the gap in r²SCAN+rVV10 of a compound with moments on an open d shell can be several times too narrow.", "r²SCAN+rVV10 can choose the wrong magnetic order, or give one to a crystal that really has none."], "values": {"filled_shells": {"Cs 5p": {"electrons_per_atom": 6.0, "centre_eV": -8.58, "lower_mark_eV": -8.8, "upper_mark_eV": -8.4}, "V 3d": {"electrons_per_atom": 3.8, "centre_eV": -1.97, "lower_mark_eV": -4.1, "upper_mark_eV": -0.1}, "Te 5s": {"electrons_per_atom": 1.8, "centre_eV": -10.28, "lower_mark_eV": -10.4, "upper_mark_eV": -9.1}, "Te 5p": {"electrons_per_atom": 4.8, "centre_eV": -1.51, "lower_mark_eV": -2.5, "upper_mark_eV": -0.7}, "Se 4p": {"electrons_per_atom": 4.8, "centre_eV": -2.45, "lower_mark_eV": -3.6, "upper_mark_eV": -1.1}}, "shares_within_0.3_eV_of_the_valence_band_top_percent": {"V 3d": 79, "Se 4p": 10, "Te 5p": 5, "the rest": 6}, "shares_within_0.3_eV_of_the_conduction_band_bottom_percent": {"V 3d": 71, "Se 4p": 12, "Te 5p": 12, "the rest": 5}, "shares_of_the_highest_filled_state_percent": {"V 3d": 79, "Se 4p": 10, "Te 5p": 5, "the rest": 6}, "shares_of_the_lowest_empty_state_percent": {"V 3d": 70, "Te 5p": 12, "Se 4p": 10, "the rest": 8}}, "structure": {"cell": {"a": 14.364, "b": 7.567, "c": 10.468, "beta": 125.16}, "sites": [["Cs", "4i", 0.0753, 0, 0.3554], ["Cs", "4i", 0.2754, 0, 0.164], ["V", "4i", 0.3983, 0, 0.8427], ["Te", "4i", 0.3998, 0, 0.6048], ["Se", "4g", 0, 0.2513, 0], ["Se", "4i", 0.2178, 0, 0.7778]], "relaxed_in": "r²SCAN+rVV10", "starting_structure": "a calculated one from the Open Quantum Materials Database"}, "ground_state": {"method": "r²SCAN+rVV10", "program": "our DFT code", "energy_above_hull_meV_per_atom": 26, "magnetic_order": "antiferromagnetic"}, "notes_on_the_results": {"notes": ["The highest energy at which Cs 5p holds most of the states is −8.27 eV, and the next band begins 4.15 eV above that."]}, "run_times": {"this_property": ["Our DFT code, r²SCAN+rVV10 single point with density of states (24 atoms, 48 k-points, 245-point k-mesh for the density of states, spin-polarised): 7.2 min on 16 vCPUs (Intel Xeon)."]}}